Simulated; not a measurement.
{"formula": "CuSe2", "space_group": "Pnnm", "property": "surface energy and work function", "of": {"face": "(1 0 0)", "termination": "Se, with Cu at 0.93 Å beneath it as cut"}, "method": {"name": "r²SCAN on a slab", "program": "dft", "known_error": "In our r²SCAN tests, work functions were 0.2 eV too low on average and up to 0.7 (37 faces of 16 crystals), and five elements' mean surface energies within 21% of measurement; compounds' are untested."}, "notes": ["The surface stress is rough: in our test on one face of a metal, it went from 0.8 to 1.9 N/m with the mesh and the thickness.", "The cut breaks 17.1 Cu–Se (2.56 Å) bonds per nm², for the two new faces together.", "The slab is bare and stoichiometric. A learned potential (PET-OMat) chose its cut and starting positions, from which r²SCAN relaxed it. A reconstruction may have been missed, and no other thickness was tried."], "structure": {"cell": {"a": 5.023, "b": 6.202, "c": 3.769}, "sites": [["Cu", "2a", 0, 0, 0], ["Se", "4g", 0.1858, 0.3865, 0]], "relaxed_in": "r²SCAN", "starting_structure": "a measured one from the Crystallography Open Database", "slab": {"atoms": 18, "thickness_A": 15.1, "surface_cell": {"a": 3.77, "b": 6.2, "gamma": 90.0}}}, "values": {"surface_energy_J_per_m2": 0.47, "work_function_eV": 5.17, "tensile_surface_stress_averaged_over_directions_N_per_m": 1.1, "outer_atoms_move_out_from_slab_middle_A": {"Se": -0.01}}, "ground_state": {"method": "r²SCAN", "program": "dft", "energy_above_hull_meV_per_atom": 2, "magnetic_order": "none"}, "run_times": {"this_property": ["The learned potential PET-OMat, first guess at the structure, which DFT may not use (6 atoms): 8 s on 4 vCPUs (Intel Xeon).", "The learned potential PET-OMat, screening and relaxations of candidate slabs, 3 runs (at most 112 atoms): from 27 s (1 face) to 3.6 min (13 faces) on 16 vCPUs, summing to 4.5 min.", "r²SCAN relaxation in a fixed cell, 3 runs (cell with vacuum): from 39 s (18 atoms, 60 k-points, 4 steps) to 2.7 min (30 atoms, 36 k-points, 4 steps) on 16 vCPUs (AMD EPYC), summing to 4.1 min.", "r²SCAN single point, 6 runs: from 10 s (6 atoms, 1,755 k-points) to 45 s (18 atoms, 165 k-points, cell with vacuum) on 16 vCPUs (AMD EPYC), summing to 2.8 min.", "Together these used 3.0 vCPU-hours.", "These runs were for 3 cuts of its faces together."]}}